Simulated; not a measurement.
{"formula": "La3Cu2In7", "space_group": "Cmmm", "property": "optical response and colour of a metal", "method": {"name": "r²SCAN", "program": "dft", "known_error": "In our tests on 21 metals, its reflectance near 633 nm missed the measured one by 4 percentage points in the median, but by 19 to 28 in copper, TiN and AuAl₂, and in an earlier test by 38 in VN."}, "notes": ["The spectrum is that of independent particles, without local fields or spin–orbit coupling. The free electrons' damping isn't calculated, but taken as 0.1 eV. The transitions between bands are smeared by 0.1 eV, and their lifetimes, which would smooth peaks and dips, are left out.", "A reflectance is a flat surface's at normal incidence, and the colour is that of its mirror reflection in daylight. They and ε are means over polarisations. The film is free-standing and has that mean ε, and the sunlight is AM1.5G. The sphere is far smaller than the wavelength, and a value for a range is a mean over photon energy.", "r²SCAN misplaces the f levels of La, so the transitions from or to them are unreliable.", "The lowest plasmon is taken as the first energy at which ε₁ rises through zero with an ε₂ under 2, or under 5 if that zero is sharp. The strongest peak of energy loss can lie far higher. Over 8 eV ε₁ often grazes zero, so the plasmon can be many eV wide, and another zero could have counted. Its energy hasn't been tested against measurement."], "structure": {"cell": {"a": 4.631, "b": 28.56, "c": 4.601}, "sites": [["La", "2a", 0, 0, 0], ["La", "4j", 0, 0.3168, 0.5], ["Cu", "4i", 0, 0.1322, 0], ["In", "2c", 0.5, 0, 0.5], ["In", "4i", 0, 0.2218, 0], ["In", "4i", 0, 0.4129, 0], ["In", "4j", 0, 0.0869, 0.5]], "relaxed_in": "r²SCAN", "starting_structure": "a calculated one from the Alexandria database"}, "values": {"unscreened_plasma_energy_of_free_electrons_eV": 3.71, "least_unscreened_plasma_energy_over_polarisations_eV": 2.04, "polarisation_of_plasmon_and_onset": "along a", "lowest_plasmon_eV": 11.86, "interband_onset_eV": null, "reflectance_percent": {"450 nm": 51, "550 nm": 56, "633 nm": 58, "650 nm": 58}, "permittivity_at_633_nm": {"ε1": -4.1, "ε2": 19}, "interband_ε2": {"0.5 eV": 59, "0.75 eV": 47, "1 eV": 43, "1.25 eV": 29, "1.5 eV": 24, "2 eV": 19, "3 eV": 11, "5 eV": 8.9}, "plasmonic_quality_−ε1/ε2_at_633_nm": 0.21, "colour_CIELAB": {"L*": 80, "a*": -1, "b*": 4, "C*": 5}, "sunlight_absorbed_by_an_opaque_piece_percent": 39, "daylight_through_a_10_nm_film_percent": 26, "width_of_hyperbolic_range_eV": 0.0, "absorption_of_a_small_sphere_in_water_um2_per_um3": {"400 to 700 nm": 19, "700 to 1350 nm": 5.2}, "mean_interband_ε2_from_800_to_2500_nm": 40}, "ground_state": {"method": "r²SCAN", "program": "dft", "energy_above_hull_meV_per_atom": 28, "magnetic_order": "none"}, "notes_on_the_results": {"notes": ["The free electrons' plasma energy is 3.71 eV (4.4 along a, 2.0 along b and 4.2 along c). The plasmon is given for light polarised along a, where the crystal conducts best. With the transitions between bands, the lowest plasmon lies at 11.86 eV, where that polarisation's ε₁ rises through zero and ε₂, with the free electrons' part, is 0.26.", "For light polarised along a, the ε₂ of the transitions between bands is already over 1 at 0.3 eV, the lowest energy that is looked at, so no onset is given. A clear window, in which it stays under 1 just above the plasmon, is looked for only where the plasmon lies under 5 eV.", "At 633 nm, depending on the polarisation, it reflects 58% along a, 54% along b and 61% along c, a contrast of 7 points.", "The absorption of a small sphere of it in water has no strong, clear peak between 0.5 and 5 eV, but rises to 59 μm² per μm³ by 5 eV. The sphere's plasmon needs ε₁ near −3.5 and a small ε₂.", "From 0.3 eV, the lowest energy that is looked at, to 0.85 eV, ε₁ is negative for one polarisation and positive for another. But to count as hyperbolic it has to be larger in size than ε₂ in both, and no such range is 0.05 eV wide. Within that stretch it comes nearest at 0.48 eV, where ε is −62 + 71i along a, 39 + 74i along b and −55 + 68i along c.", "The remaining notes are on the crystal's structure and ground state.", "The crystal's relaxation began in space group P2/m with 12 atoms in the primitive cell, and ended within 0.03 Å of the higher symmetry of space group Cmmm."]}, "run_times": {"this_property": ["r²SCAN single point with independent-particle optics (12 atoms, 210 k-points, 105-point k-mesh for the optics, 204 bands, k·p interpolation between the k-points): 68 s on 16 vCPUs (Intel Xeon)."]}}